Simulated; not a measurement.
{"formula": "La3Cu7Si4", "space_group": "C2/m", "property": "plasma frequency and Fermi velocity", "method": {"name": "r²SCAN", "program": "The DFT code and BoltzTraP2 26.3.1", "known_error": "In our tests on 28 metals, its plasma frequencies missed the measured ones by 13% in the median and were mostly too high, most of all in the magnets Fe and FeSn, at 1.7 and 2.6 times the measured."}, "notes": ["BoltzTraP2 interpolated the bands from 1840 irreducible k-points. The sums over the Fermi surface are at 300 K, without spin–orbit coupling. The plasma frequency is Drude's, unscreened. All electrons are taken to have one mean free path λ, which isn't calculated. Correlations that make electrons heavier are left out."], "structure": {"cell": {"a": 15.341, "b": 4.199, "c": 9.279, "beta": 125.64}, "sites": [["La", "2a", 0, 0, 0], ["La", "4i", 0.3061, 0, 0.3088], ["Cu", "2c", 0, 0, 0.5], ["Cu", "4i", 0.146, 0, 0.8827], ["Cu", "4i", 0.3327, 0, 0.684], ["Cu", "4i", 0.495, 0, 0.2796], ["Si", "4i", 0.1147, 0, 0.4], ["Si", "4i", 0.3375, 0, 0.9717]], "relaxed_in": "r²SCAN", "starting_structure": "a calculated one from the Alexandria database"}, "values": {"plasma_frequency_eV": 2.66, "rms_fermi_velocity_1e5_m_per_s": 3.62, "resistivity_times_mean_free_path_1e-16_ohm_m2": 27.3, "lowest_plasma_frequency_eV": 1.94, "highest_plasma_frequency_eV": 3.48, "resistivity_times_mean_free_path_along_best_axis_1e-16_ohm_m2": 17.1, "resistivity_times_mean_free_path_along_worst_axis_1e-16_ohm_m2": 47.4}, "ground_state": {"method": "r²SCAN", "program": "dft", "energy_above_hull_meV_per_atom": 126, "magnetic_order": "none"}, "notes_on_the_results": {"notes": ["The plasma frequency is 3.48 eV along b, 2.33 at 11° from a and 1.94 at 11° from the normal to the ab plane, with a root mean square of 2.66. On their own k-mesh, these sums have 0.36 states per eV and atom at the Fermi level.", "The resistivity times λ is 17.1 × 10⁻¹⁶ Ω m² along b, 33.1 at 13° from a and 47.4 at 13° from the normal to the ab plane, with a harmonic mean of 27.3."]}, "run_times": {"this_property": ["r²SCAN single point with band energies, 9 runs (14 atoms, 225 k-points): from 22 s (bands at 85 k-points) to 66 s (bands at 614 k-points) on 16 vCPUs (Intel Xeon), summing to 6.5 min.", "BoltzTraP2, band interpolation and Boltzmann transport, 4 runs (14 atoms): from 5 s (5 bands, 85 irreducible k-points) to 24 s (6 bands, 1,840 irreducible k-points) on 4 vCPUs (AMD EPYC), summing to 40 s.", "Together these used 1.8 vCPU-hours."]}}